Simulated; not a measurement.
{"formula": "Sc3Zn4Sn2", "space_group": "C2/m", "property": "electric field gradients and quadrupole couplings", "method": {"name": "r²SCAN", "program": "dft", "known_error": "In our tests on 74 crystals, 83 quadrupole couplings of various elements lay typically 10% from the measured ones, and within 25% four times in five, though small ones can be far off."}, "notes": ["The gradients are for atoms at rest. Vzz is the tensor's principal value of largest size. A coupling is the size of eQVzz/h, for the isotope's tabulated quadrupole moment Q (Stone, IAEA, INDC(NDS)-0833, 2021). A site's number counts its element's sites in the structure's order.", "Spin–orbit coupling is left out, which can move the gradients at and beside Sn. In our tests it moved some heavy elements' by next to nothing, and Bi's in Bi₂Se₃ by over half."], "caution": "Some of these results are doubtful; see the notes after them.", "structure": {"cell": {"a": 10.281, "b": 4.431, "c": 8.343, "beta": 115.74}, "sites": [["Sc", "2a", 0, 0, 0], ["Sc", "4i", 0.3346, 0, 0.3294], ["Zn", "4i", 0.03, 0, 0.3748], ["Zn", "4i", 0.2569, 0, 0.9401], ["Sn", "4i", 0.384, 0, 0.7219]], "relaxed_in": "r²SCAN", "starting_structure": "a calculated one from the Alexandria database"}, "values": {"sites": {"Sc1": {"Vzz_1e21_V_per_m2": -2.22, "asymmetry": 0.64, "Vzz_axis": "at 56° to its shortest bond (to Zn)", "isotope": "45Sc", "quadrupole_coupling_size_MHz": 11.8, "highest_NQR_line_MHz": 2.42}, "Sc2": {"Vzz_1e21_V_per_m2": -2.44, "asymmetry": 0.35, "Vzz_axis": "at 62° to its shortest bond (to Zn)", "isotope": "45Sc", "quadrupole_coupling_size_MHz": 13.0, "highest_NQR_line_MHz": 2.75}, "Zn1": {"Vzz_1e21_V_per_m2": -3.25, "asymmetry": 0.99, "isotope": "67Zn", "quadrupole_coupling_size_MHz": 9.57, "highest_NQR_line_MHz": 2.54}, "Zn2": {"Vzz_1e21_V_per_m2": 4.69, "asymmetry": 0.99, "isotope": "67Zn", "quadrupole_coupling_size_MHz": 13.8, "highest_NQR_line_MHz": 3.67}, "Sn": {"Vzz_1e21_V_per_m2": 4.18, "asymmetry": 0.08}}}, "ground_state": {"method": "r²SCAN", "program": "dft", "energy_above_hull_meV_per_atom": 12, "magnetic_order": "none"}, "notes_on_the_results": {"notes": ["At Zn1, Zn2 and Sn, a coarser mesh of k-points may change the gradient by up to a quarter, or by 0.04 × 10²¹ V/m² where it is small.", "Where the asymmetry is near 1, Vzz's sign and axis say little."]}, "run_times": {"this_property": ["r²SCAN single point with electric field gradients, 2 runs (9 atoms): 20 s (1,176 k-points) and 34 s (2,304 k-points) on 16 vCPUs (AMD EPYC)."]}}